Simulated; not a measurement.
{"formula": "Cu2ZnSnSe2S2", "space_group": "Fmm2", "property": "surface energy and band edges", "of": {"face": "(0 1 1)", "terminations": ["SeS2, with Se at 0.17 Å beneath it as cut", "2 Cu, with ZnSn at 0.12 Å beneath it as cut"]}, "method": {"name": "r²SCAN on a slab", "program": "dft"}, "notes": ["The cut breaks 3.8 Cu–S (2.28 Å), 1.9 Sn–Se (2.55 Å) and 1.9 Zn–Se (2.46 Å) bonds per nm², for the two new faces together.", "The slab's two sides differ, so its energy and stress are their means, and any pair of numbers is in the order of the terminations.", "The slab is bare and stoichiometric. A learned potential (PET-OMat) chose its cut.", "The values leave out spin–orbit coupling.", "The remaining notes are on the crystal's structure and ground state.", "r²SCAN puts Cu's and Ag's filled d levels too high, so such a compound's gap is typically 0.6 to 1.1 eV too narrow, and can close."], "caution": "Some of these results are doubtful; see the notes after them.", "structure": {"cell": {"a": 7.794, "b": 7.877, "c": 11.151}, "sites": [["Cu", "8b", 0.25, 0.25, 0], ["Zn", "4a", 0, 0, 0.2283], ["Sn", "4a", 0, 0, 0.7349], ["Se", "8c", 0, 0.2388, 0.3705], ["S", "8d", 0.2447, 0, 0.1036]], "relaxed_in": "r²SCAN", "starting_structure": "a calculated one from the Materials Project", "slab": {"atoms": 48, "thickness_A": 19.3, "surface_cell": {"a": 6.83, "b": 7.79, "gamma": 90.0}}}, "values": {"mean_surface_energy_J_per_m2": null, "ionisation_energy_eV": null, "electron_affinity_eV": null}, "ground_state": {"method": "r²SCAN", "program": "dft", "energy_above_hull_meV_per_atom": 21, "magnetic_order": "none"}, "notes_on_the_results": {"notes": ["As cut, the slab seems to have an electric field inside, from a polar cut or from charge that passes between its sides, and it wasn't relaxed. Another termination of this face needn't have one. Such a field tilts a slab's levels, and makes its energy depend on its thickness. So its figures are unreliable, and none is given as a value."], "on_the_method": {"known_error": "None applies, since it gives no value."}}, "run_times": {"this_property": ["The learned potential PET-OMat, first guess at the structure, which DFT may not use (8 atoms): 12 s on 4 vCPUs (AMD EPYC).", "The learned potential PET-OMat, screening and relaxations of candidate slabs, 4 runs (at most 128 atoms): from 25 s (1 face) to 2.1 min (13 faces) on 16 vCPUs (Intel Xeon), summing to 4.2 min.", "r²SCAN single point, 20 runs: from 18 s (16 atoms, 110 k-points) to 14 min (96 atoms, 32 k-points, cell with vacuum) on 16 vCPUs, summing to 36 min.", "r²SCAN single point, 6 runs: from 21 s (8 atoms, 252 k-points) to 51 s (24 atoms, 9 k-points, cell with vacuum) on 4 vCPUs (AMD EPYC), summing to 3.9 min.", "r²SCAN relaxation in a fixed cell, 6 runs (cell with vacuum): from 31 s (24 atoms, 16 k-points, 5 steps) to 97 s (40 atoms, 36 k-points, 5 steps) on 16 vCPUs (AMD EPYC), summing to 5.9 min.", "HSE06 single point with band energies, 2 runs (8 atoms, 5×5×5 k-mesh): 48 s (bands at 3 k-points) and 54 s (bands at 4 k-points) on 16 vCPUs (AMD EPYC).", "HSE06 single point, 3 runs: from 34 s (8 atoms, 5×5×5 k-mesh) to 10 min (24 atoms, 9 k-points, cell with vacuum) on 16 vCPUs (AMD EPYC), summing to 20 min.", "r²SCAN single point with band energies, 2 runs (8 atoms, bands at 1 k-point): 12 s (128 k-points) and 21 s (5×5×5 k-mesh) on 4 vCPUs (AMD EPYC).", "Together these used 18 vCPU-hours.", "These runs were for 5 cuts of its faces together."]}}